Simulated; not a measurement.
{"material": "amorphous Zn₆₄Ge₃₀In₆ oxide", "nominal_atomic_percent": {"Ge": 12.88, "In": 2.58, "O": 57.08, "Zn": 27.47}, "how_its_cells_were_made": "The learned potential PET-MAD-S 1.6 cooled 6 melts of about 99 atoms (starting temperature 2900 to 3500 K) at 63 to 78 K/ps, with its pressure corrected to DFT's, to 45% of their starting temperature, and then to 300 K in a few ps. VASP, in r²SCAN+rVV10 without spin, then relaxed each glass's atoms and volume at 0 K. Springs kept the hot anions from pairing. So fast a quench leaves more disorder than a real glass has, and the composition may really crystallise or unmix.", "cells": 6, "density": {"method": "The volume that VASP's r²SCAN+rVV10 gave after the learned potential's quench.", "known_error": "It was 4% from the measured density (root mean square) in 45 oxide glasses and dense films.", "g_per_cm3": 5.43}, "thermal_conductivity": {"method": "Calculated by the harmonic theory of Allen and Feldman, in r²SCAN+rVV10 without spin, by our plane-wave PAW DFT code. That relaxed each cell's atoms again at its volume, to 0.003 eV/Å, and found its force constants by perturbation theory, at 500 eV and Γ. They were interpolated to 4×4×4 wavevectors, with the long-ranged forces of the Born charges. A mode's diffusivity sums its couplings to the others by the heat flux, and we gave that sum's delta function a Gaussian's standard deviation of 0.98 to 1 meV, which is four spacings of the lower half of the modes. The modes have Bose–Einstein statistics, and the structure is frozen at every temperature. Anharmonicity, the long free paths of sound waves, any electrons' heat and a film's interfaces are left out.", "known_error": "It usually reads low, and it failed its check on films. For about 55 bulk oxide glasses at room temperature, it gave a median 0.8 of the measured value, and 0.65 to 1.1 for eight in ten. About a quarter of those were measured as diffusivities, which we multiplied by our own heat capacities. For 19 oxide and nitride films the median was 0.8 too, but that range was 0.5 to 1.6, and it predicted the changes between one laboratory's films no better than assuming none. In–Zn and In–Ga–Zn oxides read 0.45 to 0.75, and no oxide of Hf or Zr could be checked. Other temperatures are nearly unchecked, and the cold values can be much lower still, as Si₃N₄'s was at 100 K.", "numerical_tests": "In tests on three to fourteen oxide cells each, other k-points, a higher cutoff or HSE06 moved the value at 300 K by under 2%. Twice the atoms moved Al₂O₃'s by 2%, and SiO₂'s by −1 ± 8%. VASP's force constants, with our own sum, agreed within 3% in two cells.", "at_300_k_w_per_m_k": 0.741, "its_standard_error_over_the_cells": 0.01, "by_cell_at_300_k_w_per_m_k": {"1": 0.797, "2": 0.717, "3": 0.739, "4": 0.753, "5": 0.725, "6": 0.713}, "thermal_diffusivity_at_300_k_mm2_per_s": 0.282, "by_temperature_w_per_m_k": {"100 K": 0.448, "150 K": 0.571, "200 K": 0.651, "250 K": 0.704, "300 K": 0.741, "400 K": 0.786, "500 K": 0.81, "600 K": 0.825}}, "minimum_thermal_conductivity": {"method": "Cahill and Pohl's formula, for comparison, with the speeds of sound from Voigt's averages of VASP's r²SCAN+rVV10 elastic constants. For those a learned potential proposed how the ions follow a strain.", "known_error": "For about 75 oxides and nitrides, the value at 300 K was a median 1.0 times the measured one, and 0.7 to 1.6 for eight in ten. Such cells' Young's moduli average about a fifth under the measured ones, so the speeds are probably a tenth low.", "longitudinal_and_transverse_speeds_km_per_s": [5.03, 2.5], "at_300_k_w_per_m_k": 0.95, "at_high_temperature_w_per_m_k": 1.1}, "thermodynamics": {"method": "Our harmonic sums over the same r²SCAN+rVV10 modes of our DFT code, at constant volume.", "known_error": "They weren't checked against measurements. They leave out anharmonicity, expansion, the glass transition and the configurational entropy.", "heat_capacity_j_per_g_k": {"100 K": 0.224, "150 K": 0.319, "200 K": 0.391, "250 K": 0.445, "300 K": 0.485, "400 K": 0.536, "500 K": 0.566, "600 K": 0.584}, "vibrational_entropy_at_300_k_j_per_k_and_mole_of_atoms": 21.7, "zero_point_energy_mev_per_atom": 65.6}, "vibrations": {"method": "Our sums over the same harmonic r²SCAN+rVV10 modes and Allen–Feldman diffusivities of our DFT code, with the cells pooled. A participation ratio is 1 where all atoms share a mode's energy equally.", "known_error": "They weren't checked against measurements. In four cells of various glasses, VASP's wavenumbers agreed within about 5 cm⁻¹ (root mean square). So small a cell describes the lowest band poorly, and overstates a localised mode's participation ratio.", "columns": ["per cent of the modes", "their mean diffusivity in mm²/s", "per cent of the conductivity at 300 K", "their mean participation ratio at Γ", "per cent of the infrared intensity at Γ, by the Born charges of every cell"], "by_wavenumber_per_cm": {"0 to 50": [2.0, 0.764, 7.0, 0.17, 0.3], "50 to 100": [9.6, 0.439, 19.3, 0.3, 1.3], "100 to 150": [12.3, 0.375, 20.8, 0.35, 2.3], "150 to 200": [9.7, 0.344, 14.5, 0.41, 3.8], "200 to 250": [8.7, 0.278, 10.2, 0.41, 4.9], "250 to 300": [8.0, 0.218, 7.0, 0.39, 6.0], "300 to 350": [6.3, 0.176, 4.2, 0.32, 7.3], "350 to 400": [5.4, 0.16, 3.1, 0.26, 7.6], "400 to 450": [5.0, 0.169, 2.8, 0.21, 11.1], "450 to 500": [5.4, 0.194, 3.2, 0.22, 11.4], "500 to 550": [5.5, 0.185, 2.8, 0.2, 9.1], "550 to 600": [4.8, 0.142, 1.8, 0.15, 5.8], "600 to 650": [3.1, 0.116, 0.8, 0.11, 4.9], "650 to 700": [3.0, 0.096, 0.6, 0.09, 6.4], "700 to 750": [3.8, 0.119, 0.8, 0.1, 7.7], "750 to 800": [3.8, 0.106, 0.7, 0.09, 4.8], "800 to 850": [2.8, 0.069, 0.3, 0.05, 3.9], "850 to 900": [0.7, 0.03, 0.0, 0.03, 1.0], "900 to 950": [0.1, 0.015, 0.0, 0.02, 0.3], "950 to 1000": [0.1, 0.004, 0.0, 0.02, 0.1]}}, "dielectric_response": {"method": "Perturbation theory in r²SCAN+rVV10 by our DFT code, on a shifted 2×2×2 mesh, with the ions' part from the harmonic modes at Γ. One soft mode can dominate that part in a cell, so these are medians over every cell.", "known_error": "These weren't themselves checked against measurements. In 356 oxide cells both constants were a median 2% above those of a method in VASP, whose static constant erred by about 25% against measured oxides. That one was 1.6 to 1.8 times too high for five of nine films with much La or Zr, and only 0.4 to 0.6 of the four highest measured constants, those of Nb₂O₅, SrTa₂O₆, LaLuO₃ and a bismuth borate.", "electronic_dielectric_constant": 3.84, "static_dielectric_constant": 13.1, "mean_born_charges_e": {"Ge": 3.43, "In": 3.23, "O": -1.95, "Zn": 2.16}}, "run_times": ["r²SCAN+rVV10 relaxation, perturbation theory with a field and Allen–Feldman sums in our DFT code, 6 runs (98 to 100 atoms): 633 to 930 s each on 16 vCPUs (AMD EPYC)."]}